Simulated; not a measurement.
{"formula": "BaWO4", "space_group": "I4_1/a", "property": "band gap", "method": {"name": "HSE06, without phonons or spin–orbit coupling, but for the values that name the coupling", "program": "dft", "known_error": "In our tests on 35 oxides of early transition metals to which it gave over 4 eV, HSE06's gap was always wider than the measured one, mostly an edge of absorption, by 1.0 eV on average."}, "notes": ["The change that spin–orbit coupling makes to the gap is from HSE06 made self-consistent with it.", "Coordinates of k are in the reciprocal axes of the conventional cell."], "values": {"band_gap_eV": 6.34, "gap_type": "indirect", "valence_top_at": "Γ", "conduction_bottom_at": "zone-boundary point k = (0, 0, 1)", "least_direct_gap_eV": 6.38, "least_direct_gap_at": "Γ", "band_gap_with_spin_orbit_eV": 6.29, "least_direct_gap_with_spin_orbit_eV": 6.34}, "structure": {"origin_choice": 2, "cell": {"a": 5.644, "c": 12.687}, "sites": [["Ba", "4a", 0, 0.25, 0.125], ["W", "4b", 0, 0.25, 0.625], ["O", "16f", 0.125, 0.0196, 0.7036]], "relaxed_in": "r²SCAN", "starting_structure": "a calculated one from the Materials Project"}, "ground_state": {"method": "r²SCAN", "program": "dft", "energy_above_hull_meV_per_atom": 0, "band_gap_eV": 5.25, "band_gap_with_spin_orbit_eV": 5.2, "magnetic_order": "none"}, "run_times": {"this_property": ["HSE06 single point with band energies, 2 runs (12 atoms): 13 s (3×3×3 k-mesh, bands at 1 k-point) and 2.1 min (32 k-points, bands at 3 k-points) on 16 vCPUs.", "HSE06+SOC single point with band energies (12 atoms, 3×3×3 k-mesh, bands at 1 k-point): 54 s on 16 vCPUs (AMD EPYC).", "Together these used 52 vCPU-minutes."]}}